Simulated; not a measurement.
{"material": "P-3m1 PdTe₂(0001) on I4₁/amd Mo₂N(001)", "family": "joints between two conductors", "design": {"substrate": "Mo2N", "film": "PdTe2", "fit": 1}, "method": "One abrupt interface between two stoichiometric slabs in vacuum, at 0 K, with the film strained to the substrate. Indices are on the axes of each space group's standard setting. Each crystal was relaxed beforehand in r²SCAN+rVV10 in VASP. The learned potential PET-MAD ranked its faces and endings, and with D3 chose the arrangement, and but for magnetic metals and some other magnets set the film's thinning and inner displacements and each slab's far face, which DFT holds as they are. r²SCAN+rVV10 in our DFT code (PAW, 480 eV, dipole correction) relaxed up to 6 Å on each side of the interface, and the same atoms of each slab alone, for up to three pairs of endings. The values are those of the pair with the highest work of separation less the cost of its two cuts, which is the potential's less what the bare slabs gain in DFT.", "check_against_measurements": {"summary": "The works were compared with published values for 30 pairs. The 6 pairs of solid elements, whose values rest on estimated surface energies, were 0.27 J/m² off (root mean square), but the 24 of a metal on a carbide, nitride or boride, mostly measured as liquid drops and then raised by 28% (the median by which the solid metals' calculated surface energies exceed their liquids' measured surface tensions), were 1.3 J/m² too high on average, and their differences hardly beat predicting none (1.15 against 1.26 J/m²). The work functions of 41 faces, nearly all of elements, were 0.31 eV off, and 0.11 eV too low on average. Works between other compounds, and the distance, are unchecked. About a fifth of the library was added after this comparison: most of its magnets, ordered alloys and semimetals, every crystal of over 24 atoms, and those with Pr, Nd or a noble gas.", "properties": {"work of separation": {"bar": "missed, with an error in a change of 1.18 J/m², against a bar of 0.45 and 1.44 for predicting no change", "least_change_taken_as_resolved": "1.45 J/m²"}, "contact potential": {"bar": "missed, with an error in a change of 0.41 eV, against a bar of 0.30 and 0.82 for predicting no change", "least_change_taken_as_resolved": "0.45 eV"}}}, "warnings": ["Nothing tests how far the two crystals would react in time, or whether this interface could be grown. Other faces, endings or oxygen contents can give very different values."], "caution": "Some of these results are doubtful; see the notes after them.", "substrate": {"formula": "Mo2N", "space_group": "I4_1/amd", "lattice_lengths_A": [4.255, 4.255, 7.913], "face": "(001)", "cells_in_the_ending": 1, "outer_planes_before_relaxing": "Mo₂N, Mo₂N at 2.1 Å", "on_the_relaxed_bare_face": "each element's outermost atom lies at a depth of 0.0 Å for N and 0.3 Å for Mo", "bare_work_function_eV": 3.77}, "film": {"formula": "PdTe2", "space_group": "P-3m1", "lattice_lengths_A": [4.056, 4.056, 5.169], "face": "(0001)", "cells_in_the_ending": 1, "outer_planes_before_relaxing": "Te, Pd at 1.4 Å, Te at 2.7 Å", "on_the_relaxed_bare_face": "each element's outermost atom lies at a depth of 0.0 Å for Te and 1.3 Å for Pd", "note": "The lattice lengths are the unstrained crystal's, and the bare levels the strained film's.", "bare_work_function_eV": 4.88}, "fit": "6 cells of PdTe₂(0001) on 5 of Mo₂N(001), with [11-20] along [100], in 90.5 Å² and 144 atoms; the film is strained by +4.9% and +1.0% in the plane and −3.5% along its normal", "values": {"work_of_separation_J_per_m2": 1.95, "shortest_distance_across_A": 2.77, "contact_potential_eV": 1.11}, "standard_errors": {}, "definitions": {"work_of_separation_J_per_m2": "The energy to part the interface into two relaxed slabs, with the film still strained.", "shortest_distance_across_A": "The shortest distance between an atom of the substrate and one of the film.", "contact_potential_eV": "The film's work function less the substrate's, on the bare faces that join."}, "search": ["the learned potential PET-MAD, with D3's dispersion, relaxed 32 placings, and has a work of separation of 1.92 J/m² for this one", "Mo₂N ends, before relaxing and in one cell of its face, in Mo₂N, Mo₂N at 2.1 Å", "PdTe₂ ends, before relaxing and in one cell of its face, in Te, Pd at 1.4 Å, Te at 2.7 Å"], "other_endings": [], "bonding": "shortest distance across 2.77 Å (Te–N, the film's atom first); contacts within 1.17 times their covalent radii and 0.7 Å of both atoms' shortest: Te–Mo 18.8 per nm² at 2.78–3.21 Å", "structure": {"cell_A": [[4.255, 0.0, 0.0], [0.0, 21.276, 0.0], [0.0, 0.0, 38.4]], "symbols": "Mo N Mo Mo N Mo Mo N Mo Mo N Mo Mo N Mo Mo N Mo Mo N Mo Mo N Mo Mo N Mo Mo N Mo Mo N Mo Mo N Mo Mo N Mo Mo N Mo Mo N Mo Mo N Mo Mo N Mo Mo N Mo Mo N Mo Mo N Mo Mo N Mo Mo N Mo Mo N Mo Mo N Mo Mo N Mo Mo N Mo Mo N Mo Mo N Mo Mo N Mo Mo N Mo Te Pd Te Te Pd Te Te Pd Te Te Pd Te Te Pd Te Te Pd Te Te Pd Te Te Pd Te Te Pd Te Te Pd Te Te Pd Te Te Pd Te Te Pd Te Te Pd Te Te Pd Te Te Pd Te Te Pd Te Te Pd Te", "substrate_atoms": 90, "positions_from_the_learned_potential_A": [[2.1, 2.26, 6.91], [4.23, 2.05, 6.61], [4.24, 4.22, 6.95], [2.1, 0.01, 8.66], [2.09, 2.11, 8.9], [4.23, 2.08, 8.78], [4.22, 0.02, 10.71], [2.08, 0.0, 10.79], [2.14, 2.13, 10.97], [4.23, 2.13, 12.59], [0.04, 21.27, 12.8], [2.19, 4.25, 12.85], [2.17, 2.12, 14.8], [0.05, 2.12, 14.64], [0.15, 4.25, 14.95], [2.13, 21.23, 16.63], [2.13, 2.1, 16.9], [0.03, 2.2, 16.73], [2.1, 6.51, 6.91], [4.23, 6.31, 6.61], [4.24, 8.48, 6.95], [2.1, 4.26, 8.66], [2.09, 6.36, 8.9], [4.23, 6.33, 8.78], [4.22, 4.28, 10.71], [2.08, 4.26, 10.79], [2.14, 6.39, 10.97], [4.24, 6.38, 12.6], [0.05, 4.26, 12.81], [2.2, 8.5, 12.84], [2.15, 6.41, 14.77], [0.02, 6.37, 14.69], [0.15, 8.52, 14.86], [2.14, 4.27, 16.68], [2.45, 6.38, 16.79], [0.33, 6.53, 16.76], [2.1, 10.77, 6.91], [4.23, 10.56, 6.61], [4.24, 12.73, 6.95], [2.1, 8.52, 8.66], [2.09, 10.62, 8.9], [4.23, 10.59, 8.78], [4.22, 8.53, 10.71], [2.08, 8.51, 10.79], [2.14, 10.64, 10.97], [4.24, 10.64, 12.59], [0.07, 8.51, 12.78], [2.2, 12.76, 12.84], [2.16, 10.67, 14.8], [0.03, 10.65, 14.67], [0.16, 12.77, 14.86], [2.26, 8.53, 16.64], [2.36, 10.63, 16.84], [0.26, 10.66, 16.71], [2.1, 15.02, 6.91], [4.23, 14.82, 6.61], [4.24, 16.99, 6.95], [2.1, 12.77, 8.66], [2.09, 14.87, 8.9], [4.23, 14.85, 8.78], [4.22, 12.79, 10.71], [2.08, 12.77, 10.79], [2.14, 14.9, 10.97], [4.24, 14.89, 12.6], [0.07, 12.77, 12.78], [2.18, 17.02, 12.85], [2.15, 14.89, 14.82], [0.02, 14.9, 14.68], [0.12, 17.02, 14.87], [2.24, 12.76, 16.72], [2.33, 14.88, 16.86], [0.24, 14.84, 16.71], [2.1, 19.28, 6.91], [4.23, 19.07, 6.61], [4.24, 21.25, 6.95], [2.1, 17.03, 8.66], [2.09, 19.13, 8.9], [4.23, 19.1, 8.78], [4.22, 17.04, 10.71], [2.08, 17.02, 10.79], [2.14, 19.15, 10.97], [4.24, 19.15, 12.61], [0.05, 17.02, 12.78], [2.18, 0.0, 12.85], [2.13, 19.08, 14.77], [4.24, 19.15, 14.71], [0.12, 0.01, 14.94], [2.21, 16.99, 16.71], [2.41, 19.14, 16.8], [0.3, 19.05, 16.75], [3.61, 0.24, 31.79], [1.48, 1.39, 30.49], [1.48, 20.28, 29.21], [3.61, 0.13, 26.83], [1.48, 1.29, 25.53], [1.48, 20.18, 24.23], [3.68, 0.08, 22.03], [1.6, 1.31, 20.76], [1.56, 20.44, 19.22], [1.48, 17.97, 31.79], [3.61, 19.12, 30.49], [3.61, 16.73, 29.21], [1.49, 17.86, 26.83], [3.61, 19.02, 25.53], [3.61, 16.63, 24.23], [1.53, 17.85, 21.69], [3.65, 19.1, 20.4], [0.05, 16.94, 18.64], [3.61, 14.43, 31.79], [1.48, 15.58, 30.49], [1.48, 13.18, 29.21], [3.61, 14.32, 26.83], [1.48, 15.48, 25.53], [1.48, 13.09, 24.23], [3.1, 14.37, 21.83], [1.05, 15.43, 20.64], [0.24, 12.74, 18.67], [1.48, 10.88, 31.79], [3.61, 12.03, 30.49], [3.61, 9.64, 29.21], [1.49, 10.77, 26.83], [3.61, 11.93, 25.53], [3.61, 9.54, 24.23], [2.76, 10.71, 21.47], [0.78, 12.53, 21.47], [0.08, 8.63, 18.64], [3.61, 7.34, 31.79], [1.48, 8.48, 30.49], [1.48, 6.09, 29.21], [3.61, 7.22, 26.83], [1.48, 8.38, 25.53], [1.48, 6.0, 24.23], [4.13, 7.17, 21.82], [2.12, 8.18, 20.35], [1.4, 5.39, 19.15], [1.48, 3.79, 31.79], [3.61, 4.94, 30.49], [3.61, 2.54, 29.21], [1.49, 3.68, 26.83], [3.61, 4.84, 25.53], [3.61, 2.45, 24.23], [1.69, 3.63, 22.15], [3.74, 4.7, 20.74], [3.83, 2.38, 19.45]], "relaxed_positions_A": [[2.1, 2.26, 6.91], [4.23, 2.05, 6.61], [4.24, 4.22, 6.95], [2.1, 0.01, 8.66], [2.09, 2.11, 8.9], [4.23, 2.08, 8.78], [4.22, 0.02, 10.71], [2.08, 0.0, 10.79], [2.14, 2.13, 10.97], [4.25, 2.13, 12.6], [0.02, 21.28, 12.82], [2.15, 4.25, 12.88], [2.14, 2.12, 14.78], [0.02, 2.13, 14.65], [0.07, 4.26, 14.98], [2.12, 21.24, 16.65], [2.08, 2.11, 16.86], [-0.04, 2.16, 16.75], [2.1, 6.51, 6.91], [4.23, 6.31, 6.61], [4.24, 8.48, 6.95], [2.1, 4.26, 8.66], [2.09, 6.36, 8.9], [4.23, 6.33, 8.78], [4.22, 4.28, 10.71], [2.08, 4.26, 10.79], [2.14, 6.39, 10.97], [4.24, 6.38, 12.61], [0.02, 4.25, 12.83], [2.17, 8.51, 12.87], [2.13, 6.4, 14.79], [0.01, 6.37, 14.7], [0.08, 8.52, 14.9], [2.11, 4.27, 16.66], [2.38, 6.39, 16.8], [0.24, 6.52, 16.78], [2.1, 10.77, 6.91], [4.23, 10.56, 6.61], [4.24, 12.73, 6.95], [2.1, 8.52, 8.66], [2.09, 10.62, 8.9], [4.23, 10.59, 8.78], [4.22, 8.53, 10.71], [2.08, 8.51, 10.79], [2.14, 10.64, 10.97], [4.25, 10.64, 12.61], [0.04, 8.5, 12.8], [2.17, 12.77, 12.87], [2.16, 10.66, 14.79], [0.04, 10.64, 14.68], [0.08, 12.77, 14.89], [2.25, 8.54, 16.64], [2.25, 10.64, 16.83], [0.12, 10.66, 16.73], [2.1, 15.02, 6.91], [4.23, 14.82, 6.61], [4.24, 16.99, 6.95], [2.1, 12.77, 8.66], [2.09, 14.87, 8.9], [4.23, 14.85, 8.78], [4.22, 12.79, 10.71], [2.08, 12.77, 10.79], [2.14, 14.9, 10.97], [4.25, 14.9, 12.62], [0.04, 12.76, 12.8], [2.16, 17.02, 12.87], [2.15, 14.89, 14.8], [0.03, 14.9, 14.69], [0.04, 17.02, 14.9], [2.21, 12.77, 16.69], [2.22, 14.89, 16.85], [0.09, 14.86, 16.74], [2.1, 19.28, 6.91], [4.23, 19.07, 6.61], [4.24, 21.25, 6.95], [2.1, 17.03, 8.66], [2.09, 19.13, 8.9], [4.23, 19.1, 8.78], [4.22, 17.04, 10.71], [2.08, 17.02, 10.79], [2.14, 19.15, 10.97], [4.25, 19.16, 12.62], [0.04, 17.03, 12.8], [2.15, -0.0, 12.88], [2.13, 19.11, 14.77], [4.26, 19.16, 14.69], [0.05, 0.01, 14.97], [2.2, 17.0, 16.68], [2.27, 19.13, 16.8], [0.14, 19.08, 16.75], [3.57, 0.22, 31.9], [1.44, 1.37, 30.6], [1.43, 20.25, 29.31], [3.57, 0.11, 26.93], [1.44, 1.27, 25.63], [1.44, 20.16, 24.33], [3.64, 0.1, 22.1], [1.57, 1.32, 20.81], [1.55, 20.46, 19.28], [1.44, 17.95, 31.9], [3.56, 19.1, 30.6], [3.56, 16.71, 29.31], [1.44, 17.84, 26.93], [3.57, 19.0, 25.63], [3.56, 16.61, 24.33], [1.47, 17.9, 21.83], [3.6, 19.12, 20.51], [-0.1, 16.95, 18.72], [3.57, 14.41, 31.9], [1.44, 15.55, 30.6], [1.43, 13.16, 29.31], [3.57, 14.29, 26.93], [1.44, 15.45, 25.63], [1.44, 13.07, 24.33], [3.08, 14.37, 21.9], [1.01, 15.47, 20.76], [0.18, 12.76, 18.7], [1.44, 10.86, 31.9], [3.56, 12.01, 30.6], [3.56, 9.61, 29.31], [1.44, 10.75, 26.93], [3.57, 11.91, 25.63], [3.56, 9.52, 24.33], [2.8, 10.76, 21.55], [0.77, 12.53, 21.61], [0.01, 8.68, 18.72], [3.57, 7.31, 31.9], [1.44, 8.46, 30.6], [1.43, 6.07, 29.31], [3.57, 7.2, 26.93], [1.44, 8.36, 25.63], [1.44, 5.97, 24.33], [4.11, 7.17, 21.88], [2.07, 8.25, 20.5], [1.4, 5.36, 19.18], [1.44, 3.77, 31.9], [3.56, 4.92, 30.6], [3.56, 2.52, 29.31], [1.44, 3.66, 26.93], [3.57, 4.81, 25.63], [3.56, 2.43, 24.33], [1.67, 3.64, 22.2], [3.73, 4.69, 20.81], [3.78, 2.38, 19.49]], "largest_force_eV_per_A": 0.069}, "notes_on_the_results": {"warnings": ["The joined cell has rearranged, moving an atom of Pd in PdTe₂ by 1.9 Å, and another search could end elsewhere."]}, "run_times": ["structure search with the learned potential PET-MAD and D3 (144 atoms): 313 s on 16 vCPUs (AMD EPYC).", "r²SCAN+rVV10 relaxation of a slab in our DFT code, 3 runs (54 to 144 atoms): 138 to 817 s each on 16 vCPUs (Intel Xeon).", "r²SCAN+rVV10 single point of a slab in our DFT code, 3 runs (54 to 144 atoms): 35 to 723 s each on 16 vCPUs (Intel Xeon)."]}